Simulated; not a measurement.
{"formula": "CsAu2PSe4", "space_group": "I222", "property": "band gap", "method": {"name": "HSE06, without phonons or spin–orbit coupling, but for the values that name the coupling", "program": "dft", "known_error": "In our tests on 150 semiconductors to which it gave 1 to 4 eV, HSE06 missed the measured gap by 0.3 eV on average, and was up to about 1 eV too narrow in ionic ones."}, "notes": ["HSE06's band edges were sought on its k-mesh, at points where the ground state's bands lie at or near their edges, and where its own levels pointed to a narrower gap. So a place that symmetry doesn't fix is usually taken from those bands, and is only rough.", "The change that spin–orbit coupling makes to the gap is from HSE06 made self-consistent with it.", "In our tests on 16 gaps under 4 eV, HSE06 with the coupling was 0.2 eV narrower than measured on average, and it can be 1 eV narrower in an ionic crystal.", "Coordinates of k are in the reciprocal axes of the conventional cell."], "structure": {"cell": {"a": 6.383, "b": 8.347, "c": 8.972}, "sites": [["Cs", "2a", 0, 0, 0], ["Au", "4j", 0, 0.5, 0.1663], ["P", "2c", 0, 0, 0.5], ["Se", "8k", 0.1875, 0.165, 0.3557]], "relaxed_in": "r²SCAN+rVV10", "starting_structure": "a calculated one from the Alexandria database"}, "values": {"band_gap_eV": 2.0, "gap_type": "indirect", "valence_top_at": "zone-boundary point k = (0, 0, 1)", "conduction_bottom_at": "near k = (0.17, 0, 1)", "least_direct_gap_eV": 2.04, "least_direct_gap_at": "near k = (0.08, 0, 1)", "band_gap_with_spin_orbit_eV": 1.94, "gap_type_with_spin_orbit": "indirect, but nearly direct", "least_direct_gap_with_spin_orbit_eV": 1.97}, "ground_state": {"method": "r²SCAN+rVV10", "program": "dft", "energy_above_hull_meV_per_atom": 48, "band_gap_eV": 1.45, "band_gap_with_spin_orbit_eV": 1.38, "magnetic_order": "none"}, "notes_on_the_results": {"notes": ["At their nearest, the two edges' k-points lie 0.16 Å⁻¹ apart."]}, "run_times": {"this_property": ["HSE06 single point with band energies, 2 runs (8 atoms): 20 s (3×3×3 k-mesh, bands at 3 k-points) and 87 s (75 k-points, bands at 6 k-points) on 16 vCPUs (Intel Xeon).", "HSE06+SOC single point with band energies (8 atoms, 3×3×3 k-mesh, bands at 3 k-points): 4.5 min on 16 vCPUs (Intel Xeon).", "Together these used 1.7 vCPU-hours."]}}